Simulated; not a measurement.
{"formula": "Y6ZnSb2", "space_group": "P-62m", "property": "magnetic moments under pressure", "method": {"name": "r²SCAN+rVV10, from cells of slightly less and more volume with the shape and atoms relaxed, at 0 K", "program": "dft", "known_error": "In our tests of r²SCAN on three strongly magnetic metals, the net moment's fall with pressure was within 12% of the measured one in two of them, but three times too small in YFe₂, and in 29 crystals whose d ln m/d ln V was 1 or more, another meta-GGA found no magnetic order in half, and typically differed by a factor of two in the rest."}, "notes": ["The values leave out spin–orbit coupling.", "The remaining notes are on the crystal's structure and ground state.", "r²SCAN+rVV10 can give a metal moments that are too large, or that the real one lacks, and can choose the wrong order."], "structure": {"cell": {"a": 8.203, "c": 4.271}, "sites": [["Y", "3f", 0.4104, 0, 0], ["Y", "3g", 0.7572, 0, 0.5], ["Zn", "1a", 0, 0, 0], ["Sb", "2d", "1/3", "2/3", 0.5]], "relaxed_in": "r²SCAN+rVV10", "starting_structure": "a calculated one from the Alexandria database"}, "values": {"log_moment_slope_with_log_volume": 0.28, "hydrostatic_bulk_modulus_GPa": 62.5}, "ground_state": {"method": "r²SCAN+rVV10", "program": "dft", "energy_above_hull_meV_per_atom": 0, "magnetic_order": "ferromagnetic"}, "notes_on_the_results": {"notes": ["With 2% less and more volume (steps of 0.02 in ln V), and the shape and atoms relaxed, in the same magnetic order, the pressure changes by +1.30 and −1.20 GPa, which is a bulk modulus of 62.5 GPa. Each 1% of volume changes a by 0.27% and c by 0.45%.", "The integral of the spin density's size, which is 0.71 μB per atom, changes by −0.60% when squeezed and by +0.54% when stretched, so d ln m/d ln V is 0.28. The net moment changes by −0.027 and +0.023 μB per formula unit."]}, "run_times": {"this_property": ["r²SCAN+rVV10 relaxation in a fixed cell, 5 runs (9 atoms, 432 k-points, spin-polarised): from 22 s (1 step) to 41 s (2 steps) on 16 vCPUs, summing to 2.6 min."]}}